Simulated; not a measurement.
{"formula": "Zn(IO3)(OH)", "space_group": "Cc", "property": "large polarons", "method": {"name": "r²SCAN+rVV10, by Fröhlich's model and Feynman's solution of it, from the band masses, the Born charges and the vibrations at Γ, with the response to a field in r²SCAN", "program": "dft", "known_error": "In our tests on six simple semiconductors and halides, the electrons' coupling lay within 20% of the value that follows from measurements in five (listed by Devreese, arXiv:cond-mat/0004497) and was half of it in CuCl (whose measured phonon we took from memory), and holes, edges of d or f bands and compounds of Pb, Bi or Po weren't tested."}, "notes": ["Spin–orbit coupling is left out. Where an edge is made of the levels of I, other than s levels, it can change that carrier's mass severalfold, and the other values change with the mass.", "Masses are in electron masses, at the polar phonons' energy from each band edge, and α is the Fröhlich coupling. The model leaves out short-range forces, which can trap a carrier whatever its α.", "Here k is in the reciprocal vectors of the cell that is given.", "The remaining notes are on the crystal's structure and ground state.", "The gap in r²SCAN+rVV10 is typically 20 to 30% too narrow, by our tests."], "caution": "Some of these results are doubtful; see the notes after them.", "structure": {"cell": {"a": 5.522, "b": 11.221, "c": 6.261, "beta": 96.69}, "sites": [["Zn", "4a", 0, 0.0451, 0], ["H", "4a", 0.2035, 0.4356, 0.7538], ["I", "4a", 0.3845, 0.1808, 0.7186], ["O", "4a", 0.1517, 0.343, 0.406], ["O", "4a", 0.1518, 0.1927, 0.9026], ["O", "4a", 0.3267, 0.0278, 0.6291], ["O", "4a", 0.3799, 0.4301, 0.7813]], "relaxed_in": "r²SCAN+rVV10", "starting_structure": "a calculated one from the Materials Project"}, "values": {"electron_frohlich_coupling": 5.01, "electron_polaron_binding_meV": 203, "electron_polaron_mass_m_e": null, "hole_frohlich_coupling": 5.5, "hole_polaron_binding_meV": null, "hole_polaron_mass_m_e": null, "mean_longitudinal_polar_phonon_meV": 37}, "ground_state": {"method": "r²SCAN+rVV10", "program": "dft", "energy_above_hull_meV_per_atom": 56, "magnetic_order": "none"}, "notes_on_the_results": {"notes": ["ε∞ is 3.34 and ε₀ is 8.38, and 1/ε∞ − 1/ε₀, as a mean over directions, is 0.180. The longitudinal polar modes that screen most lie between 11 and 104 meV. One mean stands for them only roughly.", "Electrons, at Γ: the conductivity mass is 1.6, and α uses ⟨√m⟩² = 1.8. Summed over the polar modes, α is 5.01, and with a mean phonon of 37 meV the length √(ħ/2mω) is 7.5 Å. The polaron is bound by 203 meV, and its mass is 9.8. With the band's anisotropy, the coupling is taken to add to the polaron's mass as α = 5.83 would in a round band. By direction and band, the masses run from about 0.84 to 3.9 or more, so one mass stands for them only roughly. The polaron's mass counts as no value, since at so strong a coupling it rises steeply with any error in α, and the carrier may trap itself.", "Holes, at a point near k = (0.5, 0, 0.18): the conductivity mass is 1.8, and α uses ⟨√m⟩² = 2.2. Summed over the polar modes, α is 5.50, and with a mean phonon of 37 meV the length √(ħ/2mω) is 6.8 Å. The polaron is bound by 227 meV, and its mass is 29. With the band's anisotropy, the coupling is taken to add to the polaron's mass as α = 7.13 would in a round band. By direction and band, the masses run from about 0.87 to 7.8 or more, so one mass stands for them only roughly. The polaron's binding and mass count as no value, since so strongly coupled a carrier may well trap itself and hop, which a large polaron's model doesn't describe.", "The stiffness against its softest strain is too small, or too uncertain, to tell whether the structure is mechanically stable.", "The remaining notes are on the crystal's structure and ground state.", "Another structure of this formula, in space group Cc too but with its atoms arranged differently, lies 6 meV per atom below the crystal."]}, "run_times": {"this_property": ["r²SCAN+rVV10 finite-difference Γ-point phonons with their ground state (14 atoms, 48 k-points): 93 s on 16 vCPUs (AMD EPYC).", "r²SCAN DFPT permittivity and Born charges with their ground state (14 atoms, 48 k-points, further k-points of its own for the field's response): 12 s on 16 vCPUs (AMD EPYC).", "r²SCAN+rVV10 single point with band energies, 2 runs (14 atoms, 48 k-points): 12 s (bands at 105 k-points) and 14 s (bands at 197 k-points) on 16 vCPUs (AMD EPYC).", "r²SCAN+rVV10 single point with band energies (14 atoms, 48 k-points, bands at 1 k-point): 10 s on 4 vCPUs (AMD EPYC).", "Together these used 36 vCPU-minutes."]}}